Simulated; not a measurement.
{"material": "amorphous SiO₂/largely crystalline HfO₂ with an oxide layer of 50% C and 50% Ta", "family": "dipole layers between amorphous silica and largely crystalline hafnia", "design": {"dopant": "Ta", "codopant": "C", "share": 50}, "added_cations_1e14_per_cm2": {"C": 3.63, "Ta": 3.63}, "method": "Learned potentials made this structure. NEP89 quenched the two films, and PET-MAD relaxed them, and then, with every mass set to 25 u, melted the middle of the stack at 5000 K, held it at 3200 K for 4.5 ps, cooled it to 1400 K in 9 ps and then to 100 K, and relaxed it. r²SCAN at 500 eV (PAW, Γ point, dipole correction) then relaxed it for up to 12 steps, towards 0.12 eV/Å. Atoms tagged 0 stayed where the potentials put them, and those tagged 2 moved as one body. The undoped stacks' and crystalline oxides' values were calculated beforehand in the DFT code, with the same PAW files. A threshold shift is the vacuum step of a blank, which is the same stack with a layer of HfO₂, less this stack's. In trials with C alone, no chain of bonds joined the silica to the hafnia in 12 of 16 cells. The shift of such a cell is that of two separate faces with the oxide between them, and not of a bonded gate stack. About half of the carbon was free CO₂.", "check_against_measurements": "This method missed its check: for six elements, differences between mean shifts were 0.32 V off, where 0.25 was allowed and predicting no change gives 0.44. That supports a large change's direction, and not its size. The other quantities are unchecked.", "limits": "There is no silicon channel, gate metal or fixed charge, and the layer was put at the interface by hand. The potentials have no explicit long-range electrostatics. PET-MAD's energies favour large dipoles more than r²SCAN's do, so it probably exaggerates differences between layers. The slab's free faces can set its gap. The melt's height is fixed by an assumed volume for each oxide, which the added thickness mostly repeats.", "note": "This is one small glass. Its step scatters from glass to glass by 0.6 to 1.2 V, depending on the layer, so only the mean of many is a prediction. A state's shares are as the DFT code divides it among the atoms, and another division would give other shares.", "zero_of_the_shifts": "The blank only adds HfO₂ to HfO₂, which should shift nothing, yet its vacuum step lies 0.26 ± 0.05 V from that of the stack with no layer, for an unknown cause. So the zero of these shifts is unsure by about that much, and those from the blank were mostly more negative than the measured ones.", "threshold_shift_of_all_cells_V": {"mean": -0.28, "standard_error": 0.088, "cells": 122, "mean_from_the_stack_with_no_layer": -0.017}, "r2SCAN": {"vacuum_step_hafnia_less_silica_eV": -0.889, "slab_gap_eV": 3.93, "highest_filled_state_shares": {"O": 0.94, "Si": 0.0, "Hf": 0.06, "Ta": 0.0, "C": 0.0}, "lowest_empty_state_shares": {"O": 0.36, "Si": 0.01, "Hf": 0.14, "Ta": 0.49, "C": 0.01}, "threshold_shift_V": 0.342, "largest_force_left_eV_per_angstrom": 0.1, "dopants": {"C": {"effective_coordination_number": 2.73, "oxygen_bond_angstrom": 1.249, "share_of_its_oxygens_on_Si": 0.09, "share_of_its_oxygens_on_Hf": 0.45}, "Ta": {"effective_coordination_number": 4.38, "oxygen_bond_angstrom": 1.896, "share_of_its_oxygens_on_Si": 0.12, "share_of_its_oxygens_on_Hf": 0.65}}, "Si_O_Si_bridges": 46, "oxygens_on_one_Si": 4, "O_O_bonds": 0}, "structure_from_the_learned_potentials": {"cell_angstrom": [10.5, 10.5, 30.0], "elements": "O O Si Si O O O O O Si O O O Si Si Si O O Si O Si O O Si O Si O Si O O O O O O O Si Si O Si O Si Si Si O O O Si Si O Si O O O O Si O O Si O O O O O O Si O O O O O Si O Hf O O O O Hf Hf Hf O O O O O Hf O Hf O Hf O O O O Hf Hf O O Hf O O O Hf Hf Hf O O O O Hf O O Hf O O Hf Hf O O O O O O O O Hf O Hf O O O O Hf O O O Hf Hf O Hf O O Hf O O O O O O Ta O Ta O C O O Ta C O O Ta C O C O O O O O O", "tags": "01011100010100111110101100111011011000000010000101000001101110110101001122121222111121212111222212121112122211222112112212211112111212212221121211111111111111111111111111", "positions_angstrom": [[4.548, 9.423, 6.274], [9.892, 3.478, 9.329], [1.286, 8.733, 8.883], [0.841, 2.797, 9.629], [2.748, 4.268, 14.96], [3.495, 1.08, 10.787], [8.358, 1.677, 8.444], [8.595, 7.397, 7.737], [8.01, 4.345, 7.549], [4.826, 6.754, 10.156], [7.079, 8.586, 5.784], [9.728, 9.586, 12.137], [4.397, 6.359, 8.661], [4.321, 5.8, 7.164], [5.639, 8.433, 12.233], [2.351, 1.406, 11.917], [8.823, 8.548, 9.982], [10.437, 0.347, 17.169], [7.742, 5.998, 11.163], [0.946, 1.65, 8.426], [9.36, 7.244, 9.152], [2.76, 8.645, 8.195], [5.902, 1.398, 9.677], [3.252, 3.802, 13.493], [8.089, 6.135, 5.558], [7.242, 4.876, 6.205], [7.018, 9.23, 11.889], [4.389, 2.006, 9.785], [9.593, 8.6, 15.634], [6.336, 0.711, 5.302], [4.789, 8.251, 10.84], [3.635, 5.973, 10.911], [6.229, 2.314, 7.341], [4.973, 9.282, 13.442], [2.368, 4.378, 12.247], [0.662, 1.818, 6.815], [0.393, 9.435, 6.208], [3.767, 2.085, 8.276], [6.037, 2.273, 5.744], [2.039, 2.406, 6.239], [8.977, 3.139, 8.013], [6.831, 1.205, 8.342], [0.827, 9.424, 11.885], [0.237, 0.528, 5.909], [6.647, 10.227, 7.721], [4.456, 2.57, 5.603], [3.451, 2.866, 6.858], [8.503, 8.676, 11.568], [1.895, 8.942, 5.766], [3.03, 4.487, 10.767], [9.952, 2.892, 6.73], [6.951, 3.549, 5.232], [3.434, 4.455, 7.141], [9.718, 8.455, 5.615], [8.378, 7.651, 6.15], [4.31, 3.5, 10.444], [1.093, 2.07, 11.071], [3.227, 8.516, 6.621], [1.39, 6.561, 14.269], [1.905, 4.056, 9.66], [1.701, 0.071, 12.577], [3.613, 6.975, 6.294], [7.216, 4.892, 12.247], [6.387, 6.345, 10.317], [6.135, 9.835, 6.224], [8.869, 5.907, 9.973], [0.512, 7.299, 9.059], [8.408, 7.152, 12.124], [0.296, 9.447, 7.821], [5.799, 5.492, 6.598], [6.059, 5.358, 13.348], [1.292, 9.407, 10.34], [1.456, 0.106, 23.238], [5.29, 8.86, 22.759], [1.128, 7.081, 21.028], [0.087, 0.109, 24.711], [3.748, 8.882, 18.881], [9.293, 1.855, 24.338], [1.455, 7.106, 23.237], [9.293, 8.854, 24.341], [6.41, 8.875, 19.006], [3.829, 7.074, 20.579], [1.239, 8.994, 19.178], [0.037, 1.982, 18.674], [5.336, 7.109, 24.717], [2.235, 7.087, 19.216], [8.147, 0.105, 24.767], [9.999, 5.484, 20.705], [2.568, 1.856, 22.954], [5.157, 5.459, 20.582], [5.931, 3.638, 21.071], [5.727, 3.922, 17.051], [0.088, 7.108, 24.712], [8.147, 3.606, 24.765], [4.04, 8.854, 24.342], [6.704, 7.106, 23.243], [1.422, 7.577, 16.962], [0.04, 5.361, 22.754], [2.725, 0.057, 19.543], [7.816, 1.856, 22.955], [2.94, 5.723, 17.78], [4.626, 0.808, 18.781], [5.397, 9.907, 17.56], [1.455, 3.606, 23.238], [5.1, 8.825, 20.637], [8.147, 7.105, 24.768], [5.336, 0.108, 24.716], [7.816, 5.357, 22.954], [1.898, 1.083, 17.891], [5.404, 1.649, 20.581], [7.818, 8.855, 22.955], [5.336, 3.608, 24.717], [4.04, 5.355, 24.343], [9.401, 3.562, 20.965], [1.481, 3.459, 20.966], [4.04, 1.854, 24.344], [5.902, 5.958, 16.638], [6.413, 7.101, 21.069], [0.041, 8.86, 22.755], [5.29, 5.36, 22.76], [1.208, 0.271, 21.023], [0.087, 3.607, 24.71], [2.895, 3.606, 24.765], [3.873, 9.84, 16.17], [7.881, 6.353, 17.162], [10.127, 1.784, 20.717], [5.837, 6.075, 18.762], [6.705, 0.105, 23.244], [6.424, 0.044, 21.167], [3.257, 4.569, 20.259], [6.9, 2.133, 19.226], [2.895, 0.105, 24.766], [9.373, 5.065, 17.581], [0.04, 1.86, 22.752], [2.569, 8.856, 22.951], [9.003, 7.32, 20.828], [9.292, 5.356, 24.34], [6.704, 3.606, 23.243], [5.289, 1.861, 22.759], [7.623, 7.192, 19.225], [9.157, 0.082, 20.576], [2.894, 7.105, 24.764], [10.241, 8.94, 20.619], [2.568, 5.356, 22.953], [3.27, 2.35, 20.224], [2.506, 8.47, 14.201], [3.918, 10.433, 21.096], [8.556, 3.318, 17.111], [4.003, 6.624, 15.539], [10.464, 8.827, 17.109], [6.587, 5.42, 14.852], [4.35, 8.48, 15.061], [6.53, 0.843, 16.7], [1.681, 7.635, 13.71], [9.648, 2.239, 13.972], [8.436, 5.308, 19.393], [2.132, 5.738, 16.092], [2.688, 3.453, 20.469], [9.278, 8.354, 18.525], [7.819, 1.623, 12.685], [6.896, 2.534, 17.457], [8.736, 1.931, 13.322], [5.661, 6.928, 12.937], [0.633, 1.152, 17.907], [0.448, 5.692, 18.948], [4.788, 4.337, 13.274], [0.43, 5.045, 16.324], [5.831, 8.171, 16.277], [3.034, 2.2, 13.175], [1.133, 7.922, 12.552]]}, "structure_after_r2SCAN": {"cell_angstrom": [10.5, 10.5, 30.0], "elements": "O O Si Si O O O O O Si O O O Si Si Si O O Si O Si O O Si O Si O Si O O O O O O O Si Si O Si O Si Si Si O O O Si Si O Si O O O O Si O O Si O O O O O O Si O O O O O Si O Hf O O O O Hf Hf Hf O O O O O Hf O Hf O Hf O O O O Hf Hf O O Hf O O O Hf Hf Hf O O O O Hf O O Hf O O Hf Hf O O O O O O O O Hf O Hf O O O O Hf O O O Hf Hf O Hf O O Hf O O O O O O Ta O Ta O C O O Ta C O O Ta C O C O O O O O O", "tags": "01011100010100111110101100111011011000000010000101000001101110110101001122121222111121212111222212121112122211222112112212211112111212212221121211111111111111111111111111", "positions_angstrom": [[4.548, 9.423, 6.274], [9.891, 3.462, 9.334], [1.286, 8.733, 8.883], [0.841, 2.783, 9.633], [2.827, 4.085, 14.918], [3.487, 0.998, 10.722], [8.358, 1.677, 8.444], [8.595, 7.397, 7.737], [8.01, 4.345, 7.549], [4.855, 6.704, 10.148], [7.079, 8.586, 5.784], [9.757, 9.488, 12.18], [4.397, 6.359, 8.661], [4.321, 5.8, 7.164], [5.658, 8.357, 12.206], [2.368, 1.322, 11.874], [8.824, 8.513, 10.001], [10.478, 0.132, 16.901], [7.773, 5.932, 11.11], [0.946, 1.65, 8.426], [9.367, 7.23, 9.145], [2.76, 8.645, 8.195], [5.909, 1.385, 9.676], [3.314, 3.684, 13.434], [8.089, 6.135, 5.558], [7.242, 4.876, 6.205], [7.047, 9.162, 11.935], [4.389, 1.965, 9.775], [9.761, 8.259, 15.45], [6.336, 0.711, 5.302], [4.836, 8.204, 10.798], [3.67, 5.919, 10.912], [6.229, 2.314, 7.341], [4.887, 9.187, 13.354], [2.389, 4.299, 12.24], [0.662, 1.818, 6.815], [0.393, 9.435, 6.208], [3.767, 2.085, 8.276], [6.037, 2.273, 5.744], [2.039, 2.406, 6.239], [8.977, 3.139, 8.013], [6.831, 1.205, 8.342], [0.848, 9.349, 11.891], [0.237, 0.528, 5.909], [6.647, 10.227, 7.721], [4.456, 2.57, 5.603], [3.451, 2.866, 6.858], [8.525, 8.605, 11.594], [1.895, 8.942, 5.766], [3.039, 4.444, 10.764], [9.952, 2.892, 6.73], [6.951, 3.549, 5.232], [3.434, 4.455, 7.141], [9.718, 8.455, 5.615], [8.378, 7.651, 6.15], [4.306, 3.449, 10.445], [1.109, 2.025, 11.058], [3.227, 8.516, 6.621], [1.466, 6.379, 14.129], [1.902, 4.041, 9.659], [1.716, 0.008, 12.569], [3.613, 6.975, 6.294], [7.249, 4.8, 12.154], [6.415, 6.283, 10.268], [6.135, 9.835, 6.224], [8.897, 5.869, 9.926], [0.512, 7.299, 9.059], [8.429, 7.066, 12.099], [0.296, 9.447, 7.821], [5.799, 5.492, 6.598], [6.101, 5.257, 13.258], [1.29, 9.393, 10.34], [1.384, -0.056, 23.042], [5.218, 8.698, 22.562], [1.085, 6.925, 20.835], [0.015, -0.052, 24.514], [3.744, 8.755, 18.71], [9.221, 1.694, 24.142], [1.383, 6.944, 23.04], [9.221, 8.693, 24.144], [6.402, 8.733, 18.834], [3.793, 6.907, 20.379], [1.217, 8.849, 18.988], [-0.052, 1.719, 18.46], [5.264, 6.947, 24.521], [2.199, 6.913, 19.047], [8.075, -0.056, 24.57], [9.952, 5.307, 20.502], [2.495, 1.694, 22.758], [5.113, 5.298, 20.401], [5.896, 3.484, 20.883], [5.7, 3.779, 16.874], [0.016, 6.947, 24.515], [8.075, 3.445, 24.569], [3.968, 8.693, 24.146], [6.632, 6.944, 23.047], [1.518, 7.39, 16.882], [-0.032, 5.2, 22.557], [2.689, -0.089, 19.367], [7.743, 1.695, 22.758], [2.956, 5.481, 17.68], [4.607, 0.683, 18.603], [5.417, 9.809, 17.404], [1.383, 3.444, 23.041], [5.059, 8.671, 20.445], [8.075, 6.944, 24.571], [5.264, -0.054, 24.519], [7.744, 5.195, 22.758], [1.878, 0.941, 17.709], [5.378, 1.507, 20.385], [7.746, 8.694, 22.758], [5.264, 3.446, 24.521], [3.967, 5.194, 24.147], [9.346, 3.39, 20.744], [1.414, 3.276, 20.76], [3.968, 1.693, 24.148], [5.854, 5.82, 16.502], [6.366, 6.937, 20.881], [-0.031, 8.699, 22.558], [5.217, 5.199, 22.563], [1.148, 0.106, 20.831], [0.015, 3.446, 24.513], [2.823, 3.445, 24.569], [3.862, 9.762, 16.064], [7.831, 6.255, 16.993], [10.064, 1.612, 20.513], [5.806, 5.924, 18.588], [6.633, -0.057, 23.047], [6.372, -0.102, 20.961], [3.214, 4.386, 20.127], [6.89, 2.008, 19.031], [2.823, -0.056, 24.569], [9.333, 4.965, 17.362], [-0.032, 1.699, 22.556], [2.497, 8.695, 22.754], [8.964, 7.161, 20.641], [9.22, 5.194, 24.143], [6.632, 3.445, 23.047], [5.217, 1.7, 22.563], [7.599, 7.054, 19.048], [9.099, -0.1, 20.396], [2.822, 6.944, 24.568], [10.204, 8.784, 20.429], [2.496, 5.195, 22.756], [3.214, 2.172, 20.041], [2.385, 8.39, 14.262], [3.872, 10.276, 20.911], [8.56, 3.199, 16.905], [3.988, 6.494, 15.44], [10.528, 8.633, 16.952], [6.638, 5.291, 14.75], [4.288, 8.377, 14.973], [6.548, 0.719, 16.517], [1.68, 7.509, 13.664], [10.206, 2.317, 13.826], [8.409, 5.159, 19.178], [2.158, 5.548, 15.998], [2.633, 3.272, 20.292], [9.29, 8.177, 18.326], [8.409, 1.812, 12.443], [6.898, 2.415, 17.266], [9.308, 2.064, 13.133], [5.692, 6.839, 12.878], [0.611, 0.949, 17.688], [0.42, 5.525, 18.76], [4.83, 4.242, 13.183], [0.429, 4.906, 16.151], [5.802, 8.062, 16.127], [3.113, 2.095, 13.099], [1.189, 7.83, 12.485]]}, "run_times": ["melt and quench of 2 cells with the learned potential PET-MAD, 64 runs (170 atoms): 2,721 to 7,234 s each on 4 vCPUs (AMD EPYC, Intel Xeon).", "r²SCAN relaxation, 125 runs (170 atoms): 143 to 1,451 s each on 16 vCPUs (AMD EPYC, Intel Xeon).", "HSE06 single point, 4 runs (170 atoms): 526 to 774 s each on 16 vCPUs (AMD EPYC, Intel Xeon)."]}